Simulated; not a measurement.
{"formula": "Y3ScPd4", "space_group": "Pmmm", "property": "orbital make-up of the electronic states", "method": {"name": "r²SCAN, with Löwdin's projections of the states", "program": "our DFT code", "known_error": "In our tests on 61 crystals, our DFT code and VASP agreed within 0.05 eV on a centre and 1 point on a share nine times in ten, but another choice of orbitals often changes a share by 10 to 60% of itself, and typically moves a centre by 0.1 eV, or by 0.3 for an early metal's d and 0.7 for a metal's p."}, "notes": ["Our DFT code projects the states on free atoms' orbitals, made orthogonal by Löwdin's method, and our own script averages over energy, so counts and shares are approximate.", "A shell's centre is the mean energy of the middle 80% of its filled states, over all its element's atoms, and its marks are the means around their 10% and 90% points. Its count includes its share of the bonds, so a formally empty shell has one too.", "Energies are from the Fermi level, and states are counted down to −12 eV, or −17 for Y 4d and Sc 3d. A shell may have gaps between its marks, so its centre is a mean and needn't be a level. Weight in a distant band can pull a mark far out, and the centre too.", "Densities of states are of both spins, and are converged to about 5%, except beside narrow peaks and in dips. Those at the Fermi level are averaged over about 0.1 eV, so beside a steep edge they take in its tail.", "The rest of the states lies in shells that aren't named, such as most elements' outer s, or in no orbital, as between the atoms. Most metals' empty p shells aren't projected on, so their neighbours' counts and shares take in part of that weight.", "The d shells of Y and Sc are wide enough to take in part of the neighbours' states, so their weight in the filled states and at the Fermi level can be too high."], "structure": {"cell": {"a": 3.448, "b": 4.872, "c": 9.784}, "sites": [["Y", "1a", 0, 0, 0], ["Y", "2r", 0, 0.5, 0.2555], ["Sc", "1c", 0, 0, 0.5], ["Pd", "1f", 0.5, 0.5, 0], ["Pd", "1h", 0.5, 0.5, 0.5], ["Pd", "2s", 0.5, 0, 0.2688]], "relaxed_in": "r²SCAN", "starting_structure": "a calculated one from the Alexandria database"}, "values": {"filled_shells": {"Y 4d": {"electrons_per_atom": 2.0, "centre_eV": -2.5, "lower_mark_eV": -4.3, "upper_mark_eV": -0.3}, "Sc 3d": {"electrons_per_atom": 1.7, "centre_eV": -2.23, "lower_mark_eV": -4.2, "upper_mark_eV": -0.2}, "Pd 4d": {"electrons_per_atom": 9.3, "centre_eV": -3.48, "lower_mark_eV": -4.2, "upper_mark_eV": -2.5}}, "states_at_the_fermi_level_per_eV_per_atom": 0.59, "mean_states_per_eV_per_atom_in_ranges_from_the_fermi_level": {"−1.5 to 0 eV": 0.48, "−0.3 to 0 eV": 0.58, "0 to 0.3 eV": 0.58, "0 to 1.5 eV": 0.99}, "shares_at_the_fermi_level_percent": {"Y 4d": 43, "Sc 3d": 16, "Pd 4d": 14, "the rest": 27}, "states_at_the_fermi_level_per_eV_per_atom_of_its_element": {"Y 4d": 0.67, "Sc 3d": 0.77, "Pd 4d": 0.17}}, "ground_state": {"method": "r²SCAN", "program": "our DFT code", "energy_above_hull_meV_per_atom": 39, "magnetic_order": "none"}, "notes_on_the_results": {"notes": ["Within 1.5 eV of the Fermi level the density of states, per eV and atom and averaged over about 0.1 eV, is highest (1.70) at +1.25 eV. It stays above half of that from +0.68 to +1.48 eV. Within 1.5 eV of the Fermi level it is lowest (0.36) at −0.80 eV."]}, "run_times": {"this_property": ["Our DFT code, r²SCAN single point with density of states (8 atoms, 280 k-points, 1,862-point k-mesh for the density of states): 23 s on 16 vCPUs (AMD EPYC)."]}}